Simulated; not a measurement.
{"material": "amorphous Sr₀.₈Hf₀.₂O₁.₂ on 4H-SiC", "family": "amorphous insulators on GaN and silicon carbide", "design": {"channel": "4H-SiC", "host": "Sr", "guest": "Hf", "share": 0.2, "nitrogen": 0}, "what": "one cell of amorphous Sr₀.₈Hf₀.₂O₁.₂", "formula": "Hf9Sr36O54", "method": "Quenched from the melt with the learned potential PET-MAD, which also gave the vibrations, and relaxed with its cell in r²SCAN (our DFT code). The gap with vibrations is from one snapshot, so its difference from the gap at rest is noisy. A gap is at Γ. It passes over one filled level for every 20 anions, and up to as many empty ones that are spread over fewer than ten atoms. Our DFT code is version 0.2.0, and VASP is version 6.6.1, in our patched build r10. PET-MAD gives forces in two ways, as the gradient of its energy and by a quicker direct prediction, which needn't agree with it. This cell was quenched with the gradient, and the glasses in the method's own check against measurements with the direct forces. The optical permittivity is from r²SCAN in VASP.", "check_against_measurements": {"summary": "Barriers for holes were compared with 18 photoemission values from three groups, mostly of simple oxides on GaN. A change of insulator within one group's values was 0.63 eV off, against 1.03 eV for predicting no change, but among the metal oxides alone it was hardly better than predicting no change. Barriers for electrons failed the same check (1.6 eV off, no better than no change), and oxynitrides, the interface's own dipole and the other properties are unchecked.", "properties": {"barrier for holes": {"bar": "missed, with an error in a change of 0.63 eV, where 0.5 was allowed and predicting no change gives 1.03", "least_change_taken_as_resolved": "0.65 eV"}}, "failed": {"barrier for electrons": "an error in a change of 1.63 eV, against a bar of 0.50 and 1.60 for predicting no change"}}, "known_limit": "Against 12 measured cases on GaN and SiC, ten of this method's conduction edges were within about 0.8 eV, as often high as low. MgO's was about 3 eV too low, and that of an oxide of Al and Ti 1.5 eV too high. So a change in the barrier for electrons between insulators was no better than predicting none.", "caveats": ["By our own rule, a cell is partly crystallised if its cations' strongest Bragg peak is over half a perfect crystal's. Glassy ones have 0.15 to 0.4 of it, and some lie between.", "The hybrid's gaps of these glasses can miss those of real films by about 2 eV either way. Silica's is 9.9 eV against a measured 8.9 (Afanas'ev and Stesmans, 2000), and MgO's barriers on GaN are 2.3 eV for holes and 0.1 for electrons, against a measured 1.2 and 2.8 (Supardan and colleagues, 2019)."], "quench_ps": 13.8, "partly_crystallised": false, "density_g_cm3": 5.184, "optical_permittivity_zz": 3.3, "gap_ev": {"r2scan": 3.067, "hse06": 4.024, "dielectric_dependent_pbe0": 5.206, "dielectric_dependent_pbe0_with_vibrations": 5.031}, "cations": {"Hf": {"anions_around": 5.111, "median_bond_angstrom": 2.03}, "Sr": {"anions_around": 5.639, "median_bond_angstrom": 2.544}}, "largest_force_left_ev_angstrom": 0.041, "structure_from_learned_potential": {"lattice_angstrom": [[12.157, 0.0, 0.0], [0.0, 12.157, 0.0], [0.0, 0.0, 12.157]], "sites_fractional": [["Sr", 0.0395, 0.1581, 0.4173], ["Sr", 0.1066, 0.3815, 0.6806], ["O", 0.8853, 0.8304, 0.5513], ["Hf", 0.9327, 0.3946, 0.2003], ["Hf", 0.982, 0.6893, 0.854], ["O", 0.2523, 0.6013, 0.3694], ["Sr", 0.3013, 0.7986, 0.412], ["Hf", 0.4252, 0.0158, 0.8532], ["O", 0.1354, 0.1243, 0.0243], ["O", 0.2093, 0.8416, 0.6086], ["Sr", 0.9389, 0.0895, 0.9806], ["O", 0.8335, 0.3279, 0.3177], ["Sr", 0.2684, 0.0372, 0.5581], ["Hf", 0.3798, 0.5289, 0.4559], ["O", 0.836, 0.7379, 0.8911], ["O", 0.4421, 0.9242, 0.501], ["O", 0.2105, 0.232, 0.5967], ["Sr", 0.8691, 0.4967, 0.6455], ["O", 0.3946, 0.891, 0.9518], ["O", 0.0674, 0.4173, 0.0614], ["Sr", 0.564, 0.1191, 0.5981], ["Sr", 0.6541, 0.4492, 0.0021], ["Sr", 0.9213, 0.1478, 0.6835], ["O", 0.0284, 0.7914, 0.7357], ["O", 0.7298, 0.2296, 0.6415], ["O", 0.394, 0.6635, 0.5536], ["O", 0.5021, 0.556, 0.353], ["O", 0.6278, 0.7154, 0.0418], ["Sr", 0.5458, 0.1944, 0.093], ["O", 0.7244, 0.443, 0.5109], ["Sr", 0.1878, 0.5292, 0.9375], ["O", 0.4389, 0.0658, 0.2023], ["Hf", 0.3593, 0.3033, 0.5656], ["O", 0.9645, 0.7922, 0.2361], ["Hf", 0.7776, 0.2904, 0.4863], ["Sr", 0.3118, 0.1938, 0.3047], ["Sr", 0.3885, 0.5272, 0.7278], ["Sr", 0.4302, 0.6845, 0.9835], ["O", 0.606, 0.2867, 0.9117], ["Sr", 0.2888, 0.0032, 0.0992], ["O", 0.2528, 0.3825, 0.8234], ["O", 0.7664, 0.4771, 0.8158], ["Sr", 0.9492, 0.656, 0.4], ["Sr", 0.5371, 0.0294, 0.3625], ["Sr", 0.6086, 0.9128, 0.0905], ["Sr", 0.6673, 0.6476, 0.8476], ["O", 0.7579, 0.6643, 0.3394], ["O", 0.8213, 0.4812, 0.1179], ["O", 0.4126, 0.172, 0.4782], ["O", 0.0097, 0.246, 0.8241], ["O", 0.5623, 0.9936, 0.7655], ["O", 0.6379, 0.7298, 0.672], ["O", 0.0099, 0.5204, 0.2712], ["O", 0.9341, 0.2921, 0.5385], ["O", 0.7131, 0.0812, 0.0477], ["O", 0.2915, 0.675, 0.8065], ["Sr", 0.3826, 0.461, 0.2048], ["Hf", 0.1285, 0.2713, 0.1063], ["O", 0.6807, 0.9506, 0.2597], ["O", 0.2935, 0.0118, 0.7642], ["Sr", 0.6909, 0.1232, 0.8573], ["O", 0.6908, 0.165, 0.4188], ["O", 0.3302, 0.3718, 0.3947], ["O", 0.0481, 0.0298, 0.5823], ["Sr", 0.7928, 0.1286, 0.2335], ["Sr", 0.2018, 0.1869, 0.8284], ["Sr", 0.9182, 0.3902, 0.9236], ["O", 0.4769, 0.4365, 0.5694], ["Sr", 0.8102, 0.6882, 0.1344], ["Sr", 0.1405, 0.664, 0.1739], ["O", 0.0141, 0.5355, 0.8066], ["O", 0.8539, 0.0236, 0.8139], ["O", 0.2001, 0.855, 0.2031], ["O", 0.9473, 0.0212, 0.3043], ["O", 0.2893, 0.2965, 0.1161], ["O", 0.2599, 0.4609, 0.5812], ["O", 0.556, 0.38, 0.1546], ["Sr", 0.6726, 0.4716, 0.2917], ["Sr", 0.7907, 0.86, 0.7258], ["O", 0.0272, 0.5475, 0.548], ["O", 0.508, 0.5209, 0.8805], ["Sr", 0.8109, 0.8676, 0.3645], ["O", 0.0957, 0.2848, 0.2664], ["Sr", 0.627, 0.6321, 0.4973], ["O", 0.4465, 0.2489, 0.6984], ["Sr", 0.1321, 0.4391, 0.4085], ["Sr", 0.2066, 0.8405, 0.8322], ["Sr", 0.4578, 0.8169, 0.6588], ["Hf", 0.0749, 0.9115, 0.2926], ["O", 0.3018, 0.5885, 0.0846], ["O", 0.4009, 0.1361, 0.9527], ["O", 0.1841, 0.0341, 0.3557], ["O", 0.9345, 0.2511, 0.102], ["Hf", 0.0437, 0.872, 0.5813], ["Sr", 0.4125, 0.3353, 0.9253], ["O", 0.0859, 0.8178, 0.4273], ["Sr", 0.1819, 0.644, 0.6233], ["Sr", 0.6152, 0.3746, 0.721], ["O", 0.084, 0.714, 0.9718]]}, "structure_after_r2scan": {"lattice_angstrom": [[12.228, -0.322, -0.006], [-0.322, 12.232, 0.077], [-0.006, 0.077, 12.056]], "sites_fractional": [["Sr", 0.0455, 0.1541, 0.42], ["Sr", 0.11, 0.3773, 0.6812], ["O", 0.8879, 0.8171, 0.548], ["Hf", 0.9304, 0.3969, 0.1975], ["Hf", 0.9834, 0.6769, 0.8565], ["O", 0.2574, 0.6047, 0.3645], ["Sr", 0.2999, 0.8036, 0.4148], ["Hf", 0.4178, 0.0253, 0.8544], ["O", 0.1274, 0.1268, 0.0304], ["O", 0.2084, 0.84, 0.6102], ["Sr", 0.9314, 0.0878, 0.9805], ["O", 0.8286, 0.3282, 0.3157], ["Sr", 0.2682, 0.0396, 0.5605], ["Hf", 0.3793, 0.5351, 0.4553], ["O", 0.8443, 0.7253, 0.9049], ["O", 0.4396, 0.9356, 0.5079], ["O", 0.2092, 0.2316, 0.5952], ["Sr", 0.8763, 0.4848, 0.6456], ["O", 0.391, 0.8971, 0.9522], ["O", 0.0622, 0.4183, 0.0617], ["Sr", 0.5557, 0.1197, 0.595], ["Sr", 0.6553, 0.4501, 0.9996], ["Sr", 0.9224, 0.1416, 0.6791], ["O", 0.0243, 0.7838, 0.7377], ["O", 0.7309, 0.2292, 0.6453], ["O", 0.3947, 0.6694, 0.5515], ["O", 0.506, 0.5573, 0.3542], ["O", 0.6295, 0.7228, 0.0361], ["Sr", 0.5575, 0.1934, 0.0908], ["O", 0.7279, 0.4365, 0.5112], ["Sr", 0.1898, 0.5256, 0.9394], ["O", 0.4385, 0.0744, 0.203], ["Hf", 0.3593, 0.306, 0.5624], ["O", 0.9611, 0.7939, 0.2342], ["Hf", 0.7799, 0.2869, 0.4855], ["Sr", 0.3163, 0.2005, 0.2996], ["Sr", 0.3897, 0.5256, 0.7303], ["Sr", 0.4318, 0.6904, 0.9774], ["O", 0.6077, 0.2855, 0.9115], ["Sr", 0.2865, 0.0095, 0.1003], ["O", 0.2559, 0.382, 0.8267], ["O", 0.767, 0.4824, 0.8131], ["Sr", 0.9476, 0.6529, 0.3981], ["Sr", 0.5372, 0.0301, 0.3599], ["Sr", 0.6096, 0.9121, 0.0875], ["Sr", 0.6687, 0.648, 0.8478], ["O", 0.7576, 0.6582, 0.3388], ["O", 0.8211, 0.4809, 0.1157], ["O", 0.4105, 0.1799, 0.474], ["O", 0.0049, 0.2434, 0.824], ["O", 0.5509, 0.0031, 0.7661], ["O", 0.6386, 0.7349, 0.6744], ["O", 0.0109, 0.5215, 0.2701], ["O", 0.9364, 0.2893, 0.5355], ["O", 0.7179, 0.0813, 0.044], ["O", 0.3014, 0.6767, 0.8053], ["Sr", 0.384, 0.469, 0.2043], ["Hf", 0.1191, 0.2732, 0.1091], ["O", 0.6781, 0.9495, 0.2612], ["O", 0.2835, 0.0172, 0.7703], ["Sr", 0.6924, 0.1259, 0.8479], ["O", 0.6923, 0.1591, 0.4217], ["O", 0.3289, 0.3774, 0.3932], ["O", 0.0471, 0.0211, 0.5858], ["Sr", 0.7985, 0.1249, 0.2356], ["Sr", 0.1984, 0.187, 0.834], ["Sr", 0.9132, 0.3837, 0.9227], ["O", 0.4782, 0.4452, 0.5709], ["Sr", 0.8114, 0.69, 0.1267], ["Sr", 0.1463, 0.6651, 0.1744], ["O", 0.0184, 0.5274, 0.8064], ["O", 0.8467, 0.0198, 0.8117], ["O", 0.199, 0.8576, 0.2043], ["O", 0.9489, 0.0175, 0.3062], ["O", 0.2789, 0.3085, 0.1134], ["O", 0.2613, 0.4631, 0.5803], ["O", 0.5484, 0.3798, 0.15], ["Sr", 0.6717, 0.4689, 0.2934], ["Sr", 0.8041, 0.8502, 0.7278], ["O", 0.0311, 0.5467, 0.546], ["O", 0.5088, 0.5214, 0.8847], ["Sr", 0.8084, 0.8611, 0.3618], ["O", 0.0892, 0.2868, 0.2691], ["Sr", 0.6308, 0.6234, 0.5033], ["O", 0.4437, 0.2474, 0.6941], ["Sr", 0.1308, 0.4409, 0.4062], ["Sr", 0.2091, 0.8351, 0.8333], ["Sr", 0.4636, 0.819, 0.6616], ["Hf", 0.0743, 0.9119, 0.2908], ["O", 0.3036, 0.5947, 0.0841], ["O", 0.3958, 0.1402, 0.9584], ["O", 0.1852, 0.0381, 0.3532], ["O", 0.9291, 0.2507, 0.1021], ["Hf", 0.045, 0.8643, 0.581], ["Sr", 0.4109, 0.339, 0.9406], ["O", 0.0878, 0.8172, 0.4255], ["Sr", 0.1866, 0.6421, 0.625], ["Sr", 0.6139, 0.3725, 0.7187], ["O", 0.0918, 0.7065, 0.9677]]}, "run_times": ["r²SCAN and HSE06 on the channel's crystal in our DFT code (8 atoms): 8 s on 16 vCPUs (Intel Xeon).", "melt and quench of the insulator on the channel with PET-MAD, 10 runs (268 atoms): 705 to 1,721 s each on 16 vCPUs (AMD EPYC, Intel Xeon).", "r²SCAN relaxation of the stack in our DFT code, 10 runs (364 atoms): 323 to 505 s each on 16 vCPUs (AMD EPYC, Intel Xeon).", "melt, quench and vibrations of the glass with PET-MAD, on its energy's gradient, 6 runs (99 atoms): 3,194 to 3,495 s each on 4 vCPUs (AMD EPYC).", "r²SCAN relaxation of the glass in our DFT code, 6 runs (99 atoms): 120 to 532 s each on 16 vCPUs (AMD EPYC).", "levels of the glass in our DFT code, once with HSE06 and twice with dielectric-dependent PBE0, 6 runs (99 atoms): 328 to 472 s each on 16 vCPUs (AMD EPYC)."]}